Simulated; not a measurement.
{"fragment": "CHC(O)CC(CH)O", "formula": "C5H2O2", "face": "Ir(100)", "about": "Part of a network of reactions for the thermal atomic layer deposition of Ir on itself. The slab was cut from the crystal at rev-vdW-DF2's lattice (a = 3.859 Å), and is 7.7 Å thick, with its lowest 60% of atoms held. In rev-vdW-DF2 its surface energy is 22% above that of the lowest face that was tried, (111). In rev-vdW-DF2's tests of this slab with Cl, CO and an adatom, a finer k-mesh than the energies' moved an energy of adsorption by up to 0.009 eV (0.5%), a wider cell (where the site was the same) by 0.02 eV (0.9%), and more held layers by 0.06 eV (3.3%), where the percentages are of those energies' mean size. This face is as it was cut. A real clean Ir(100) takes on a denser, nearly hexagonal top layer, which many adsorbates undo, and which wasn't calculated.", "method": "Plane-wave PAW DFT. rev-vdW-DF2 made the structures and vibrations, from starts that learned potentials proposed, and r²SCAN+rVV10, optB88-vdW and RPBE are single points on those structures. optB88-vdW is close kin to rev-vdW-DF2, so their agreement shows little, and RPBE has no dispersion, so it binds large fragments too weakly. A star marks what is adsorbed. Each fragment is alone in its cell on a clean face, where a film that grows is crowded and rough. Energies are electronic, with no zero-point energy unless they say so. The slab is Ir80, with its lowest 48 atoms held, in a cell of 1.19 nm² by 25 Å, with a dipole correction. Its k-mesh is 2×2 shifted for structures and 3×3 shifted for energies, which are extrapolated from a Gaussian smearing of 0.2 eV. Each energy had a search for lower electronic states. rev-vdW-DF2's also tested for a magnet, and the other methods have spin only where it found one. Free molecules and solids were relaxed in rev-vdW-DF2 too, in cells and meshes of their own, and each method has one cutoff for them and the slab. Atoms count as bonded within 1.22 times the sum of their covalent radii plus 0.1 Å, and hollows of different stacking aren't told apart. Wavenumbers are with the slab held still, so by the reduced mass the stretch of a bond to one of its atoms is too low, by up to about half where that atom is much the lighter.", "search": "The learned potential PET-MAD relaxed 112 starts, which were made by docking it at random sites. It then tried 96 changes to the lowest. Another learned potential relaxed 144 more starts. DFT relaxed 2 of the proposed structures.", "known_errors": ["Against 9 binding energies of H, O and small molecules on Ru, Rh and Ir, derived from measurements, the mean absolute error was 0.33 eV (29% of the mean size) in rev-vdW-DF2, 0.49 (43%) in r²SCAN+rVV10, 0.33 (29%) in optB88-vdW and 0.29 (25%) in RPBE. In rev-vdW-DF2, all of them were too strong. RPBE's error is mostly that of NH₃ and two alkanes, which it binds too weakly or not at all. In rev-vdW-DF2, 7 differences between them of over 0.2 eV (0.61 on average) were 25% off, and 100% had the right sign. So rev-vdW-DF2 missed our pass mark (0.2 eV and 25%, with differences under 50% off and 85% right in sign). Trends between faces are barely tested. No measured case had a halogen, a precursor or a large ligand, or was on Mo or a compound.", "A random 75 early fragments were searched again, about three times as hard and from another seed. In rev-vdW-DF2 that found a state over 0.1 eV lower (3% of a mean formation energy) in 6 of them, by at most 0.8 eV. The larger ones among them had had about 50 to 65 starts on PET-MAD, where later ones have 112."], "first_starts_that_became_something_else_on_PET-MAD": {"cyclo[C(C(CH)(O))C(O)CH]*": 7, "CHC(O)CC(C)O* + H*": 7, "cyclo[C(O)CC(O)CHCH]*": 3, "cyclo[C(CH)CC(O)CHO]*": 2, "others": 2}, "formation_energy_eV": {"reaction": "5 CH4(g) + 2 H2O(g) → CHC(O)CC(CH)O* + 11 H2(g)", "rev-vdW-DF2": 5.16, "r²SCAN+rVV10": 5.8, "optB88-vdW": 5.16, "RPBE": 7.14, "range": "1.98 eV, 34% of their mean size (0.64 eV without RPBE)", "signs": "agree"}, "in_rev-vdW-DF2": {"bonded": "C to 2 Ir (×3)", "bonds_to_the_slab_Å": {"C1–Ir(s)": [2.08, 2.08], "C5–Ir(s)": [2.07, 2.07], "C7–Ir(s)": [2.08, 2.08]}, "own_bonds_Å": {"C1–H2": 1.1, "C1–C3": 1.51, "C3–O4": 1.22, "C3–C5": 1.52, "C5–C6": 1.52, "C6–C7": 1.51, "C7–H8": 1.1, "C6–O9": 1.22}, "bader_charge_e": -0.73, "bader_charges_e": {"C1": -0.28, "H2": 0.08, "C3": 0.98, "O4": -1.0, "C5": -0.29, "C6": 0.98, "C7": -0.28, "H8": 0.08, "O9": -1.0}, "work_function_eV": {"clean": 5.81, "with_it": 6.41}, "d_band_centre_of_the_bonded_atoms_when_clean_eV": -2.02, "largest_move_of_a_slab_atom_Å": 0.06, "wavenumbers_cm-1": "41 56 154 274 331 341 347 366 413 422 511 645 664 700 713 823 827 870 886 1010 1038 1147 1150 1633 1646 2993 2994", "poses_and_their_eV_above_it_on_the_structures_mesh": [["C to 2 Ir (×3)", 0.0], ["C to 2 Ir (×3)", 0.66]], "structure_Å": "C1 0.00 0.00 1.62; H2 0.00 0.85 2.32; C3 0.00 -1.30 2.39; O4 0.01 -1.27 3.61; C5 0.00 -2.58 1.59; C6 -0.01 -3.87 2.39; C7 0.00 -5.16 1.62; H8 0.00 -6.01 2.32; O9 -0.01 -3.89 3.61; Ir(s) -1.36 0.15 0.06; Ir(s) 1.36 0.15 0.06; Ir(s) -1.39 -2.58 0.05; Ir(s) 1.38 -2.58 0.05; Ir(s) -1.36 -5.32 0.06; Ir(s) 1.36 -5.32 0.06"}, "run_times": ["a search for a fragment's poses with the learned potential PET-MAD (89 atoms): 1,028 s on 16 vCPUs (Intel Xeon).", "relaxations with a learned potential, and not DFT (89 atoms): 27 s on one shared H100.", "rev-vdW-DF2 relaxation of a slab, 3 runs (80 to 89 atoms): 58 to 168 s each on 16 vCPUs (AMD EPYC, Intel Xeon).", "rev-vdW-DF2 single point on a slab, with a search for lower electronic states, 3 runs (80 to 89 atoms): 29 to 1,676 s each on 16 vCPUs (AMD EPYC, Intel Xeon).", "r²SCAN+rVV10 single point on a slab, with a search for lower electronic states, 2 runs (80 to 89 atoms): 193 to 264 s each on 16 vCPUs (AMD EPYC).", "optB88-vdW single point on a slab, with a search for lower electronic states, 2 runs (80 to 89 atoms): 49 to 72 s each on 16 vCPUs (AMD EPYC).", "RPBE single point on a slab, with a search for lower electronic states, 2 runs (80 to 89 atoms): 56 to 64 s each on 16 vCPUs (AMD EPYC).", "rev-vdW-DF2 force constants of an adsorbate by finite differences in the DFT code, 2 runs (89 atoms): 733 to 799 s each on 16 vCPUs (AMD EPYC)."]}